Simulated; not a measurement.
{"formula": "CaY3Co", "space_group": "C2/m", "property": "orbital make-up of the electronic states", "method": {"name": "r²SCAN, with Löwdin's projections of the states", "program": "our DFT code", "known_error": "In our tests on 61 crystals, our DFT code and VASP agreed within 0.05 eV on a centre and 1 point on a share nine times in ten, but another choice of orbitals often changes a share by 10 to 60% of itself, and typically moves a centre by 0.1 eV, or by 0.3 for an early metal's d and 0.7 for a metal's p."}, "notes": ["Our DFT code projects the states on free atoms' orbitals, made orthogonal by Löwdin's method, and our own script averages over energy, so counts and shares are approximate.", "A shell's centre is the mean energy of the middle 80% of its filled states, over all its element's atoms, and its marks are the means around their 10% and 90% points. Its count includes its share of the bonds, so a formally empty shell has one too.", "Energies are from the Fermi level, and states are counted down to −12 eV, or −17 for Y 4d. A shell may have gaps between its marks, so its centre is a mean and needn't be a level. Weight in a distant band can pull a mark far out, and the centre too.", "Densities of states are of both spins, and are converged to about 5%, except beside narrow peaks and in dips. Those at the Fermi level are averaged over about 0.1 eV, so beside a steep edge they take in its tail.", "The rest of the states lies in shells that aren't named, such as most elements' outer s, or in no orbital, as between the atoms. Most metals' empty p shells aren't projected on, so their neighbours' counts and shares take in part of that weight.", "The empty d shell of Ca is projected on for the shares, and not for the counts.", "The d shells of Ca and Y are wide enough to take in part of the neighbours' states, so their weight in the filled states and at the Fermi level can be too high.", "The remaining notes are on the crystal's structure and ground state.", "r²SCAN puts the magnetic metals Cr, Fe and Co too low in energy beside many of their compounds, so one that has been made can seem unstable, most of all where that element is among its competing phases.", "r²SCAN can give a metal moments that are too large, or that the real one lacks, and can choose the wrong order."], "structure": {"cell": {"a": 14.912, "b": 3.642, "c": 11.198, "beta": 91.24}, "sites": [["Ca", "4i", 0.1673, 0, 0.0955], ["Y", "4i", 0.0713, 0, 0.3887], ["Y", "4i", 0.2119, 0, 0.6408], ["Y", "4i", 0.4416, 0, 0.1705], ["Co", "4i", 0.4253, 0, 0.4141]], "relaxed_in": "r²SCAN", "starting_structure": "a calculated one from the Alexandria database"}, "values": {"filled_shells": {"Y 4d": {"electrons_per_atom": 2.1, "centre_eV": -1.23, "lower_mark_eV": -2.7, "upper_mark_eV": -0.2}, "Co 3d": {"electrons_per_atom": 7.9, "centre_eV": -1.9, "lower_mark_eV": -2.8, "upper_mark_eV": -1.0}}, "states_at_the_fermi_level_per_eV_per_atom": 0.65, "mean_states_per_eV_per_atom_in_ranges_from_the_fermi_level": {"−1.5 to 0 eV": 1.18, "−0.3 to 0 eV": 0.81, "0 to 0.3 eV": 0.79, "0 to 1.5 eV": 1.18}, "shares_at_the_fermi_level_percent": {"Y 4d": 62, "Ca 3d": 15, "Co 3d": 7, "the rest": 17}, "states_at_the_fermi_level_per_eV_per_atom_of_its_element": {"Ca 3d": 0.48, "Y 4d": 0.67, "Co 3d": 0.22}}, "ground_state": {"method": "r²SCAN", "program": "our DFT code", "energy_above_hull_meV_per_atom": 63, "magnetic_order": "antiferromagnetic"}, "notes_on_the_results": {"notes": ["Within 1.5 eV of the Fermi level the density of states, per eV and atom and averaged over about 0.1 eV, is highest (1.93) at −1.10 eV. It stays above half of that from −1.53 to −0.83 eV, which reaches beyond those 1.5 eV. Within 1.5 eV of the Fermi level it is lowest (0.65) at the Fermi level.", "The remaining notes are on the crystal's structure and ground state.", "Against the structure on which the magnetic orders were first compared, the lowest one's relaxation shifts atoms by up to 0.05 Å."]}, "run_times": {"this_property": ["Our DFT code, r²SCAN single point with density of states, 2 runs (20 atoms, 120 k-points, 540-point k-mesh for the density of states, spin-polarised): 10 to 13 min each on 16 vCPUs (Intel Xeon).", "Of these, the runs added for the analysis of the shells (methods run: r²SCAN) used 3.4 vCPU-hours.", "Of these, the runs added for the analysis of the Fermi level (methods run: r²SCAN) used 2.7 vCPU-hours.", "A calculation may also rest on runs that weren't added for it."]}}